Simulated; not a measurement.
{"formula": "InGaO3", "space_group": "R-3", "property": "surface energy and band edges", "of": {"face": "(0 0 0 1)", "termination": "Ga, with 3 O at 0.86 Å beneath it as cut"}, "method": {"name": "r²SCAN on a slab, with HSE06 for the band edges that are marked so", "program": "dft", "known_error": "In our tests on ten faces, ionisation energies were on average 0.4 eV off in HSE06 and 0.8 in r²SCAN, and up to 1.1 and 1.7 too low (MgO), and seven faces' affinities 0.3 and 0.4 eV off on average, and up to 0.9 and 1.2; the surface energy is untested."}, "notes": ["The cut breaks 25.4 Ga–O (2.07 Å) bonds per nm², for the two new faces together.", "The slab is bare and stoichiometric. A learned potential (PET-OMat) chose its cut and starting positions, from which r²SCAN relaxed it, with its middle held. A reconstruction may have been missed.", "The remaining notes are on the crystal's structure and ground state.", "The gap of an oxide of Zn, Cd, In or tetravalent Sn in r²SCAN is often half the real one."], "structure": {"cell": {"a": 5.226, "c": 14.113}, "sites": [["In", "6c", 0, 0, 0.1382], ["Ga", "6c", 0, 0, 0.3504], ["O", "18f", 0.0223, 0.3797, 0.9216]], "relaxed_in": "r²SCAN", "starting_structure": "a calculated one from the Alexandria database", "slab": {"atoms": 50, "thickness_A": 23.5, "surface_cell": {"a": 5.23, "b": 5.23, "gamma": 120.0}}}, "values": {"surface_energy_J_per_m2": 1.24, "ionisation_energy_eV": 7.06, "electron_affinity_eV": 4.63, "ionisation_energy_hse06_eV": 7.75, "electron_affinity_hse06_eV": 4.33, "gap_at_face_eV": 2.43, "tensile_surface_stress_averaged_over_directions_N_per_m": -4.1, "outer_atoms_move_out_from_slab_middle_A": {"Ga": -0.78}}, "ground_state": {"method": "r²SCAN", "program": "dft", "energy_above_hull_meV_per_atom": 44, "magnetic_order": "none"}, "notes_on_the_results": {"notes": ["The remaining notes are on the crystal's structure and ground state.", "The crystal lies 44 meV per atom above another structure of this formula, a measured one (COD 4031807) in space group P6_3/mmc."]}, "run_times": {"this_property": ["The learned potential PET-OMat, first guess at the structure, which DFT may not use (10 atoms): 12 s on 4 vCPUs (Intel Xeon).", "The learned potential PET-OMat, screening and relaxations of candidate slabs, 3 runs (at most 128 atoms): from 48 s (1 face) to 6.2 min (14 faces) on 16 vCPUs (AMD EPYC), summing to 8.0 min.", "r²SCAN relaxation in a fixed cell, 6 runs (cell with vacuum): from 13 s (30 atoms, 16 k-points, 6 steps) to 26 s (50 atoms, 12 k-points, 5 steps) on 16 vCPUs (AMD EPYC), summing to 1.9 min.", "r²SCAN single point, 7 runs: from 10 s (10 atoms, 96 k-points) to 17 s (30 atoms, 16 k-points, cell with vacuum) on 4 vCPUs (AMD EPYC), summing to 93 s.", "r²SCAN single point, 5 runs (16 k-points, cell with vacuum): from 9 s to 21 s (both of those: 50 atoms) on 16 vCPUs (AMD EPYC), summing to 70 s.", "r²SCAN single point with band energies, 3 runs (50 atoms, 16 k-points, cell with vacuum): from 17 s (bands at 14 k-points) to 41 s (bands at 38 k-points) on 16 vCPUs (AMD EPYC), summing to 92 s.", "r²SCAN single point with band energies, 2 runs (10 atoms, bands at 1 k-point): 5 s (4×4×4 k-mesh) and 6 s (98 k-points) on 4 vCPUs (AMD EPYC).", "HSE06 single point with band energies (10 atoms, 98 k-points, bands at 3 k-points): 18 s on 16 vCPUs (AMD EPYC).", "HSE06 single point, 3 runs (30 atoms, 9 k-points, cell with vacuum): 56 s to 3.0 min each on 16 vCPUs, summing to 6.6 min.", "Together these used 5.3 vCPU-hours.", "These runs were for 3 cuts of its faces together."]}}